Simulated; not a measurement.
{"formula": "Ca2Zn3InAl4", "space_group": "P-4m2", "property": "orbital make-up of the electronic states", "method": {"name": "r²SCAN, with Löwdin's projections of the states", "program": "our DFT code", "known_error": "In our tests on 61 crystals, our DFT code and VASP agreed within 0.05 eV on a centre and 1 point on a share nine times in ten, but another choice of orbitals often changes a share by 10 to 60% of itself, and typically moves a centre by 0.1 eV, or by 0.3 for an early metal's d and 0.7 for a metal's p."}, "notes": ["Our DFT code projects the states on free atoms' orbitals, made orthogonal by Löwdin's method, and our own script averages over energy, so counts and shares are approximate.", "A shell's centre is the mean energy of the middle 80% of its filled states, over all its element's atoms, and its marks are the means around their 10% and 90% points. Its count includes its share of the bonds, so a formally empty shell has one too.", "In our tests against measurement (in arXiv:1505.05245 and arXiv:2007.11150), r²SCAN put the d states of Zn and Cd 1.6 to 3.2 eV too high.", "Energies are from the Fermi level, and states are counted down to −17 eV. A shell may have gaps between its marks, so its centre is a mean and needn't be a level. Weight in a distant band can pull a mark far out, and the centre too.", "Densities of states are of both spins, and are converged to about 5%, except beside narrow peaks and in dips. Those at the Fermi level are averaged over about 0.1 eV, so beside a steep edge they take in its tail.", "The rest of the states lies in shells that aren't named, such as most elements' outer s, or in no orbital, as between the atoms. Most metals' empty p shells aren't projected on, so their neighbours' counts and shares take in part of that weight.", "The empty d shell of Ca is projected on for the shares, and not for the counts.", "The d shell of Ca is wide enough to take in part of the neighbours' states, so its weight at the Fermi level can be too high.", "These states are calculated without spin–orbit coupling, which would split In 5p."], "structure": {"cell": {"a": 4.2, "c": 11.469}, "sites": [["Ca", "2g", 0, 0.5, 0.2615], ["Zn", "1a", 0, 0, 0], ["Zn", "2g", 0, 0.5, 0.6346], ["In", "1b", 0.5, 0.5, 0], ["Al", "1c", 0.5, 0.5, 0.5], ["Al", "1d", 0, 0, 0.5], ["Al", "2g", 0, 0.5, 0.8508]], "relaxed_in": "r²SCAN", "starting_structure": "a calculated one from the Alexandria database"}, "values": {"filled_shells": {"Zn 3d": {"electrons_per_atom": 9.9, "centre_eV": -7.59, "lower_mark_eV": -7.8, "upper_mark_eV": -7.4}, "In 5s": {"electrons_per_atom": 1.1, "centre_eV": -6.45, "lower_mark_eV": -9.1, "upper_mark_eV": -2.5}, "In 5p": {"electrons_per_atom": 2.6, "centre_eV": -3.45, "lower_mark_eV": -7.3, "upper_mark_eV": -0.8}, "Al 3p": {"electrons_per_atom": 2.9, "centre_eV": -2.71, "lower_mark_eV": -7.0, "upper_mark_eV": -0.5}}, "states_at_the_fermi_level_per_eV_per_atom": 0.28, "mean_states_per_eV_per_atom_in_ranges_from_the_fermi_level": {"−1.5 to 0 eV": 0.42, "−0.3 to 0 eV": 0.33, "0 to 0.3 eV": 0.22, "0 to 1.5 eV": 0.26}, "shares_at_the_fermi_level_percent": {"Al 3p": 51, "Ca 3d": 22, "In 5p": 7, "Zn 3d": 1, "In 5s": 1, "the rest": 19}, "states_at_the_fermi_level_per_eV_per_atom_of_its_element": {"Ca 3d": 0.3, "Zn 3d": 0.011, "In 5s": 0.025, "In 5p": 0.2, "Al 3p": 0.36}}, "ground_state": {"method": "r²SCAN", "program": "our DFT code", "energy_above_hull_meV_per_atom": 46, "magnetic_order": "none"}, "notes_on_the_results": {"notes": ["Within 1.5 eV of the Fermi level the density of states, per eV and atom and averaged over about 0.1 eV, is highest (0.55) at −1.25 eV. Within 1.5 eV of the Fermi level it is lowest (0.17) at +0.75 eV."]}, "run_times": {"this_property": ["Our DFT code, r²SCAN single point with density of states, 2 runs (10 atoms, 243 k-points, 1,536-point k-mesh for the density of states): 24 to 25 s each on 16 vCPUs (AMD EPYC).", "Of these, the runs added for the analysis of the shells (methods run: r²SCAN) used 6.7 vCPU-minutes.", "Of these, the runs added for the analysis of the Fermi level (methods run: r²SCAN) used 6.4 vCPU-minutes.", "A calculation may also rest on runs that weren't added for it."]}}